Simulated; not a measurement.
{"formula": "NiP2", "space_group": "C2/c", "property": "shifts of the vibrations at Γ with pressure", "method": {"name": "harmonic modes at Γ, from force constants by perturbation theory in r²SCAN, in cells with 2% less and more volume, with the shape and atoms relaxed", "program": "The DFT code, with our own scripts for the modes and their slopes", "known_error": "In our tests on 14 insulators without moments, half of 62 measured slopes, all under 10 cm⁻¹ per GPa, were met within 0.4, and nine in ten within 1.1."}, "notes": ["A Grüneisen parameter is −d ln ν/d ln V, and a slope is that times the frequency over the bulk modulus, both at zero pressure and 0 K.", "In our tests, two codes' Grüneisen parameters differed by up to 0.15 for lines above 170 cm⁻¹, and mostly by up to 0.4 for those from 90 to 150, and none under 90 was compared. For a line near 90 cm⁻¹ that pressure softens fast, they were −5.9 and −4.4.", "Polar modes are taken at their transverse frequencies.", "The cell's angles change too, so the axes' changes needn't add up to the volume's.", "The remaining notes are on the crystal's structure and ground state.", "A real form can lie above another if it is made at high pressure or temperature. DFT can also misrank two forms, as r²SCAN puts rutile above anatase, and hcp Co above bcc."], "caution": "The crystal's structure or ground state is in some doubt; see the notes after the results.", "values": {"highest_mode_slope_cm-1_per_GPa": 4.6, "highest_mode_gruneisen_parameter": 0.99, "least_gruneisen_parameter_of_modes_from_50_cm-1": -1.27, "modes": [{"frequency_cm-1": 120, "symmetry": "Au", "allowed_in": "infrared", "gruneisen_parameter": -0.9, "slope_cm-1_per_GPa": -1.1, "kinetic_energy_and_motion": "Ni 97%"}, {"frequency_cm-1": 188, "symmetry": "Bu", "allowed_in": "infrared", "gruneisen_parameter": -1.27, "slope_cm-1_per_GPa": -2.4, "kinetic_energy_and_motion": "Ni 59%, P 41%"}, {"frequency_cm-1": 216, "symmetry": "Bg", "allowed_in": "Raman", "gruneisen_parameter": 0.06, "slope_cm-1_per_GPa": 0.1, "kinetic_energy_and_motion": "P 100%"}, {"frequency_cm-1": 248, "symmetry": "Bu", "allowed_in": "infrared", "gruneisen_parameter": 0.07, "slope_cm-1_per_GPa": 0.2, "kinetic_energy_and_motion": "Ni 53%, P 47%"}, {"frequency_cm-1": 256, "symmetry": "Au", "allowed_in": "infrared", "gruneisen_parameter": 0.49, "slope_cm-1_per_GPa": 1.2, "kinetic_energy_and_motion": "Ni 77%, P 23%"}, {"frequency_cm-1": 326, "symmetry": "Au", "allowed_in": "infrared", "gruneisen_parameter": 0.82, "slope_cm-1_per_GPa": 2.6, "kinetic_energy_and_motion": "P 62%, Ni 38%; stretches Ni–P"}, {"frequency_cm-1": 336, "symmetry": "Bu", "allowed_in": "infrared", "gruneisen_parameter": 0.92, "slope_cm-1_per_GPa": 3.0, "kinetic_energy_and_motion": "Ni 51%, P 49%; stretches Ni–P"}, {"frequency_cm-1": 372, "symmetry": "Ag", "allowed_in": "Raman", "gruneisen_parameter": 1.09, "slope_cm-1_per_GPa": 4.0, "kinetic_energy_and_motion": "P 100%; stretches Ni–P"}, {"frequency_cm-1": 407, "symmetry": "Bu", "allowed_in": "infrared", "gruneisen_parameter": 1.28, "slope_cm-1_per_GPa": 5.1, "kinetic_energy_and_motion": "P 60%, Ni 40%; stretches Ni–P"}, {"frequency_cm-1": 411, "symmetry": "Au", "allowed_in": "infrared", "gruneisen_parameter": 1.13, "slope_cm-1_per_GPa": 4.6, "kinetic_energy_and_motion": "P 76%, Ni 24%; stretches Ni–P"}, {"frequency_cm-1": 415, "symmetry": "Au", "allowed_in": "infrared", "gruneisen_parameter": 1.12, "slope_cm-1_per_GPa": 4.6, "kinetic_energy_and_motion": "P 85%, Ni 15%; stretches Ni–P and P–P"}, {"frequency_cm-1": 427, "symmetry": "Ag", "allowed_in": "Raman", "gruneisen_parameter": 0.77, "slope_cm-1_per_GPa": 3.2, "kinetic_energy_and_motion": "P 100%; stretches P–P"}, {"frequency_cm-1": 444, "symmetry": "Bg", "allowed_in": "Raman", "gruneisen_parameter": 0.86, "slope_cm-1_per_GPa": 3.8, "kinetic_energy_and_motion": "P 100%; stretches Ni–P"}, {"frequency_cm-1": 464, "symmetry": "Ag", "allowed_in": "Raman", "gruneisen_parameter": 0.9, "slope_cm-1_per_GPa": 4.1, "kinetic_energy_and_motion": "P 100%; stretches P–P"}, {"frequency_cm-1": 470, "symmetry": "Bg", "allowed_in": "Raman", "gruneisen_parameter": 0.99, "slope_cm-1_per_GPa": 4.6, "kinetic_energy_and_motion": "P 100%; stretches P–P"}], "bulk_modulus_GPa": 101, "percent_change_of_axes_for_1_percent_of_volume": {"a": 0.64, "b": 0.12, "c": 0.16}}, "structure": {"cell": {"a": 6.472, "b": 5.574, "c": 5.596, "beta": 119.16}, "sites": [["Ni", "4c", 0.25, 0.25, 0], ["P", "8f", 0.1953, 0.115, 0.3332]], "relaxed_in": "r²SCAN", "starting_structure": "a measured one from the Crystallography Open Database"}, "ground_state": {"method": "r²SCAN", "program": "dft", "energy_above_hull_meV_per_atom": 20, "magnetic_order": "none"}, "notes_on_the_results": {"notes": ["A separate calculation of its harmonic spectrum, by frozen waves, found no imaginary mode at its own wavevectors.", "The remaining notes are on the crystal's structure and ground state.", "The crystal lies 20 meV per atom above another structure of this formula, one built by analogy with a form of CoP₂, in space group Pnnm.", "In r²SCAN, a gap as narrow as this crystal's is often half the real one, or less."]}, "run_times": {"this_property": ["r²SCAN relaxation in a fixed cell, 7 runs (6 atoms, 441 k-points): from 6 s (3 steps) to 9 s (2 steps) on 16 vCPUs (AMD EPYC), summing to 52 s.", "r²SCAN DFPT Γ-point phonons with their ground state, 3 runs (6 atoms, 441 k-points): 23 to 61 s each on 16 vCPUs (Intel Xeon), summing to 1.9 min.", "Together these used 43 vCPU-minutes."]}}